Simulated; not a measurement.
{"material": "amorphous MgSrO₂ on GaN", "family": "amorphous insulators on GaN and silicon carbide", "design": {"channel": "GaN", "host": "Sr", "guest": "Mg", "share": 0.5, "nitrogen": 0}, "what": "one cell of amorphous MgSrO₂", "formula": "Mg29Sr29O58", "method": "Quenched from the melt with the learned potential PET-MAD, which also gave the vibrations, and relaxed with its cell in r²SCAN (our DFT code). The gap with vibrations is from one snapshot, so its difference from the gap at rest is noisy. A gap is at Γ. It passes over one filled level for every 20 anions, and up to as many empty ones that are spread over fewer than ten atoms. The optical permittivity is from r²SCAN in VASP.", "check_against_measurements": {"summary": "Barriers for holes were compared with 18 photoemission values from three groups, mostly of simple oxides on GaN. A change of insulator within one group's values was 0.63 eV off, against 1.03 eV for predicting no change, but among the metal oxides alone it was hardly better than predicting no change. Barriers for electrons failed the same check (1.6 eV off, no better than no change), and oxynitrides, the interface's own dipole and the other properties are unchecked.", "properties": {"barrier for holes": {"bar": "missed, with an error in a change of 0.63 eV, where 0.5 was allowed and predicting no change gives 1.03", "least_change_taken_as_resolved": "0.65 eV"}}, "failed": {"barrier for electrons": "an error in a change of 1.63 eV, against a bar of 0.50 and 1.60 for predicting no change"}}, "known_limit": "Against 12 measured cases on GaN and SiC, ten of this method's conduction edges were within about 0.8 eV, as often high as low. MgO's was about 3 eV too low, and that of an oxide of Al and Ti 1.5 eV too high. So a change in the barrier for electrons between insulators was no better than predicting none.", "caveats": ["By our own rule, a cell is partly crystallised if its cations' strongest Bragg peak is over half a perfect crystal's. Glassy ones have 0.15 to 0.4 of it, and some lie between.", "The hybrid's gaps of these glasses can miss those of real films by about 2 eV either way. Silica's is 9.9 eV against a measured 8.9 (Afanas'ev and Stesmans, 2000), and MgO's barriers on GaN are 2.3 eV for holes and 0.1 for electrons, against a measured 1.2 and 2.8 (Supardan and colleagues, 2019)."], "quench_ps": 14.1, "partly_crystallised": false, "density_g_cm3": 3.825, "optical_permittivity_zz": 3.155, "gap_ev": {"r2scan": 2.939, "hse06": 3.866, "dielectric_dependent_pbe0": 5.173, "dielectric_dependent_pbe0_with_vibrations": 5.144}, "cations": {"Mg": {"anions_around": 4.103, "median_bond_angstrom": 1.989}, "Sr": {"anions_around": 5.621, "median_bond_angstrom": 2.535}}, "largest_force_left_ev_angstrom": 0.042, "structure_from_learned_potential": {"lattice_angstrom": [[12.199, 0.0, 0.0], [0.0, 12.199, 0.0], [0.0, 0.0, 12.199]], "sites_fractional": [["O", 0.2729, 0.8638, 0.7054], ["O", 0.7384, 0.6282, 0.777], ["Sr", 0.4308, 0.7444, 0.7398], ["O", 0.1161, 0.7983, 0.8919], ["Mg", 0.3722, 0.6935, 0.4987], ["Mg", 0.503, 0.5, 0.6655], ["Mg", 0.5626, 0.987, 0.1692], ["Mg", 0.9638, 0.5305, 0.1177], ["O", 0.0271, 0.0434, 0.7825], ["Sr", 0.262, 0.2326, 0.9739], ["O", 0.1615, 0.8215, 0.1365], ["Mg", 0.9765, 0.8869, 0.805], ["Sr", 0.5773, 0.1263, 0.4224], ["O", 0.7454, 0.7759, 0.2758], ["Mg", 0.1712, 0.7434, 0.7469], ["Sr", 0.9914, 0.7574, 0.0383], ["Mg", 0.6598, 0.7284, 0.1484], ["O", 0.7113, 0.0534, 0.2067], ["O", 0.7007, 0.1437, 0.5985], ["Mg", 0.9034, 0.7638, 0.3311], ["O", 0.9594, 0.2497, 0.3386], ["Mg", 0.2409, 0.7721, 0.0047], ["Sr", 0.1636, 0.4976, 0.9584], ["Mg", 0.7169, 0.4614, 0.7762], ["Sr", 0.0199, 0.0706, 0.3822], ["O", 0.1099, 0.0809, 0.0108], ["Mg", 0.0023, 0.3816, 0.2667], ["Sr", 0.9291, 0.0179, 0.0767], ["O", 0.9345, 0.9207, 0.2698], ["O", 0.5772, 0.9786, 0.9983], ["O", 0.4593, 0.1692, 0.5796], ["O", 0.4551, 0.1836, 0.0299], ["O", 0.4021, 0.656, 0.3481], ["Mg", 0.056, 0.0975, 0.6324], ["O", 0.5109, 0.6449, 0.5788], ["O", 0.3319, 0.3992, 0.9104], ["O", 0.698, 0.4617, 0.9391], ["O", 0.4778, 0.2609, 0.3322], ["O", 0.8143, 0.9148, 0.6917], ["Mg", 0.4924, 0.8427, 0.0244], ["Sr", 0.2142, 0.9751, 0.8555], ["Sr", 0.3099, 0.2553, 0.6792], ["Sr", 0.5731, 0.7841, 0.3908], ["Sr", 0.6952, 0.7242, 0.6199], ["O", 0.3625, 0.4392, 0.6197], ["O", 0.8832, 0.8859, 0.9395], ["Sr", 0.2506, 0.0227, 0.1322], ["O", 0.6815, 0.9455, 0.443], ["Mg", 0.026, 0.1545, 0.9006], ["O", 0.6451, 0.5693, 0.1826], ["Sr", 0.4391, 0.6039, 0.165], ["Mg", 0.0086, 0.3498, 0.7293], ["Sr", 0.2994, 0.1623, 0.3858], ["O", 0.9432, 0.6545, 0.2094], ["O", 0.1819, 0.1594, 0.5531], ["O", 0.4356, 0.0448, 0.2477], ["Sr", 0.1838, 0.8656, 0.5209], ["O", 0.0772, 0.7404, 0.3719], ["Mg", 0.3665, 0.5522, 0.887], ["Mg", 0.7105, 0.4543, 0.0974], ["O", 0.8635, 0.412, 0.754], ["Sr", 0.3958, 0.4419, 0.421], ["O", 0.2662, 0.2201, 0.1775], ["Mg", 0.4772, 0.0834, 0.9077], ["O", 0.0126, 0.9714, 0.5424], ["O", 0.6961, 0.3758, 0.3727], ["O", 0.4111, 0.4238, 0.2064], ["O", 0.9578, 0.2296, 0.6332], ["Sr", 0.4152, 0.9874, 0.6377], ["O", 0.6398, 0.3163, 0.1272], ["O", 0.5808, 0.8838, 0.6903], ["O", 0.527, 0.8236, 0.1862], ["Mg", 0.4291, 0.2058, 0.1857], ["Mg", 0.6919, 0.9769, 0.6002], ["Sr", 0.0341, 0.6246, 0.5294], ["O", 0.8646, 0.4153, 0.1591], ["Mg", 0.9184, 0.8527, 0.5837], ["O", 0.0695, 0.3075, 0.8743], ["O", 0.9911, 0.4949, 0.3822], ["O", 0.5071, 0.5644, 0.8186], ["Sr", 0.3467, 0.8504, 0.2857], ["Mg", 0.0907, 0.8606, 0.2694], ["Mg", 0.5808, 0.2189, 0.6802], ["Sr", 0.9334, 0.6034, 0.7839], ["Mg", 0.6362, 0.6095, 0.9016], ["Mg", 0.2382, 0.5308, 0.6589], ["Mg", 0.5639, 0.374, 0.2584], ["O", 0.6107, 0.7367, 0.9885], ["O", 0.6013, 0.173, 0.8344], ["O", 0.0147, 0.7661, 0.6874], ["Sr", 0.7011, 0.8744, 0.8667], ["Mg", 0.7673, 0.9355, 0.3037], ["O", 0.1089, 0.47, 0.1747], ["O", 0.348, 0.1137, 0.8161], ["Mg", 0.2548, 0.3745, 0.2209], ["O", 0.8691, 0.165, 0.9533], ["O", 0.3142, 0.6318, 0.0167], ["Sr", 0.8303, 0.1185, 0.7513], ["Sr", 0.7831, 0.2484, 0.254], ["O", 0.2522, 0.6127, 0.7949], ["Mg", 0.0775, 0.6007, 0.2878], ["Sr", 0.7837, 0.3233, 0.5557], ["O", 0.2305, 0.3578, 0.3768], ["O", 0.0887, 0.4653, 0.6531], ["Sr", 0.8876, 0.3638, 0.9499], ["Sr", 0.7914, 0.5495, 0.3248], ["O", 0.3473, 0.8905, 0.9863], ["O", 0.9751, 0.5619, 0.9672], ["Sr", 0.5204, 0.3477, 0.938], ["Sr", 0.0814, 0.334, 0.4927], ["Sr", 0.6761, 0.1514, 0.0188], ["O", 0.3901, 0.8576, 0.4769], ["O", 0.62, 0.3835, 0.6756], ["O", 0.8563, 0.7283, 0.4903], ["O", 0.23, 0.6664, 0.5696], ["O", 0.1863, 0.9779, 0.3251]]}, "structure_after_r2scan": {"lattice_angstrom": [[12.184, 0.11, 0.06], [0.11, 12.121, -0.062], [0.06, -0.062, 12.271]], "sites_fractional": [["O", 0.2693, 0.8653, 0.7048], ["O", 0.7381, 0.6341, 0.7788], ["Sr", 0.4304, 0.7487, 0.7329], ["O", 0.1147, 0.7984, 0.8932], ["Mg", 0.3709, 0.6898, 0.4963], ["Mg", 0.5064, 0.5029, 0.6615], ["Mg", 0.5571, 0.9911, 0.1705], ["Mg", 0.9658, 0.5282, 0.1188], ["O", 0.0314, 0.0415, 0.784], ["Sr", 0.2634, 0.2317, 0.9726], ["O", 0.1559, 0.8211, 0.1355], ["Mg", 0.9865, 0.8847, 0.813], ["Sr", 0.5834, 0.1397, 0.4242], ["O", 0.7427, 0.7728, 0.2798], ["Mg", 0.1705, 0.7435, 0.7461], ["Sr", 0.9883, 0.7555, 0.0416], ["Mg", 0.657, 0.7257, 0.1536], ["O", 0.7065, 0.0542, 0.2087], ["O", 0.7068, 0.147, 0.5983], ["Mg", 0.9008, 0.7629, 0.3343], ["O", 0.9619, 0.2486, 0.3402], ["Mg", 0.2388, 0.7673, 0.005], ["Sr", 0.163, 0.4933, 0.9485], ["Mg", 0.7178, 0.4641, 0.7756], ["Sr", 0.0122, 0.0674, 0.3871], ["O", 0.1128, 0.082, 0.0101], ["Mg", 0.0067, 0.3795, 0.2691], ["Sr", 0.9346, 0.0179, 0.0778], ["O", 0.9302, 0.9199, 0.2722], ["O", 0.5759, 0.9782, 0.9974], ["O", 0.4666, 0.1739, 0.5841], ["O", 0.4554, 0.1847, 0.0299], ["O", 0.3975, 0.6481, 0.3458], ["Mg", 0.0635, 0.0963, 0.6355], ["O", 0.515, 0.6464, 0.5726], ["O", 0.3343, 0.3929, 0.8912], ["O", 0.6964, 0.4644, 0.9393], ["O", 0.4741, 0.2661, 0.3319], ["O", 0.8057, 0.9163, 0.6899], ["Mg", 0.4938, 0.8428, 0.0264], ["Sr", 0.2189, 0.9734, 0.8597], ["Sr", 0.3161, 0.2625, 0.6866], ["Sr", 0.5701, 0.7834, 0.3939], ["Sr", 0.6957, 0.7298, 0.6204], ["O", 0.3667, 0.4427, 0.6153], ["O", 0.8836, 0.8871, 0.9404], ["Sr", 0.2493, 0.0226, 0.1345], ["O", 0.6734, 0.9479, 0.4439], ["Mg", 0.0282, 0.1542, 0.9005], ["O", 0.6405, 0.5653, 0.189], ["Sr", 0.4352, 0.5994, 0.1619], ["Mg", 0.011, 0.3485, 0.7288], ["Sr", 0.298, 0.1609, 0.382], ["O", 0.9423, 0.6528, 0.2121], ["O", 0.1915, 0.157, 0.5592], ["O", 0.4273, 0.0484, 0.2466], ["Sr", 0.1827, 0.8641, 0.5214], ["O", 0.0779, 0.7394, 0.3731], ["Mg", 0.3657, 0.5504, 0.8798], ["Mg", 0.712, 0.4558, 0.0972], ["O", 0.8661, 0.4148, 0.7544], ["Sr", 0.3956, 0.4396, 0.42], ["O", 0.2605, 0.2218, 0.1743], ["Mg", 0.4824, 0.0865, 0.9044], ["O", 0.0128, 0.9716, 0.5472], ["O", 0.6962, 0.3689, 0.3701], ["O", 0.4128, 0.4123, 0.1862], ["O", 0.962, 0.2283, 0.6322], ["Sr", 0.4066, 0.9947, 0.6333], ["O", 0.6462, 0.3153, 0.1248], ["O", 0.5732, 0.8893, 0.6907], ["O", 0.5244, 0.8255, 0.1888], ["Mg", 0.4239, 0.216, 0.1833], ["Mg", 0.6848, 0.9811, 0.6008], ["Sr", 0.0345, 0.6245, 0.5306], ["O", 0.8663, 0.4147, 0.1588], ["Mg", 0.9175, 0.8548, 0.5892], ["O", 0.0706, 0.307, 0.8731], ["O", 0.99, 0.4933, 0.385], ["O", 0.5068, 0.5713, 0.814], ["Sr", 0.3442, 0.8495, 0.287], ["Mg", 0.088, 0.8588, 0.2707], ["Mg", 0.5866, 0.224, 0.6818], ["Sr", 0.9334, 0.6049, 0.7863], ["Mg", 0.6337, 0.6119, 0.9008], ["Mg", 0.2387, 0.5308, 0.6572], ["Mg", 0.5665, 0.3731, 0.2545], ["O", 0.6146, 0.7352, 0.9953], ["O", 0.605, 0.1786, 0.8356], ["O", 0.0141, 0.7663, 0.69], ["Sr", 0.7024, 0.8708, 0.8671], ["Mg", 0.7609, 0.9346, 0.304], ["O", 0.11, 0.4692, 0.1758], ["O", 0.3509, 0.1103, 0.8164], ["Mg", 0.2523, 0.3769, 0.2177], ["O", 0.872, 0.1645, 0.9558], ["O", 0.31, 0.6227, 0.0145], ["Sr", 0.834, 0.1146, 0.7495], ["Sr", 0.7891, 0.2466, 0.2488], ["O", 0.2483, 0.611, 0.7938], ["Mg", 0.0757, 0.5986, 0.29], ["Sr", 0.7897, 0.3226, 0.5543], ["O", 0.2298, 0.36, 0.3732], ["O", 0.0911, 0.4634, 0.6527], ["Sr", 0.8859, 0.3645, 0.9482], ["Sr", 0.7901, 0.5468, 0.3266], ["O", 0.3461, 0.8836, 0.9902], ["O", 0.9744, 0.5606, 0.9688], ["Sr", 0.5203, 0.3494, 0.947], ["Sr", 0.0848, 0.3319, 0.4936], ["Sr", 0.6787, 0.1477, 0.0196], ["O", 0.3859, 0.8545, 0.4758], ["O", 0.6257, 0.3877, 0.6719], ["O", 0.8574, 0.7294, 0.4932], ["O", 0.2299, 0.6662, 0.5703], ["O", 0.1815, 0.9774, 0.3255]]}, "run_times": ["r²SCAN and HSE06 on the channel's crystal in our DFT code (4 atoms): 11 s on 16 vCPUs (Intel Xeon).", "melt, quench and vibrations of the glass with PET-MAD, 6 runs (116 atoms): 2,060 to 2,735 s each on 4 vCPUs (AMD EPYC).", "r²SCAN relaxation of the glass in our DFT code, 6 runs (116 atoms): 131 to 851 s each on 16 vCPUs (AMD EPYC).", "levels of the glass in our DFT code, once with HSE06 and twice with dielectric-dependent PBE0, 6 runs (116 atoms): 345 to 571 s each on 16 vCPUs (AMD EPYC, Intel Xeon).", "melt and quench of the insulator on the channel with PET-MAD, 10 runs (297 atoms): 733 to 1,614 s each on 16 vCPUs (AMD EPYC, Intel Xeon).", "r²SCAN relaxation of the stack in our DFT code, 10 runs (387 atoms): 489 to 1,126 s each on 16 vCPUs (AMD EPYC, Intel Xeon)."]}